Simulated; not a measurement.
{"formula": "Li3Sc3TiSe8", "space_group": "R-3m", "property": "spin–orbit splittings at the band edges", "method": {"name": "r²SCAN with spin–orbit coupling", "program": "dft", "known_error": "In our tests on 11 semiconductors with no atom heavier than tellurium, r²SCAN's split-off energies were typically 5% under the measured ones (in Carrier and Wei, arXiv:cond-mat/0403409), while its gaps are usually too narrow, and its spin splittings have had only one test against measurement (Sakano et al., arXiv:1205.3005)."}, "notes": ["The bands, and so the gap, were made self-consistent with spin–orbit coupling, with no atom moved.", "The crystal has an inversion, which with time reversal keeps every level twofold, so no band's spins are split."], "structure": {"cell": {"a": 7.617, "c": 19.271}, "sites": [["Li", "9d", 0.5, 0, 0.5], ["Sc", "9e", 0.5, 0, 0], ["Ti", "3a", 0, 0, 0], ["Se", "6c", 0, 0, 0.2524], ["Se", "18h", 0.1606, 0.8394, 0.078]], "relaxed_in": "r²SCAN", "starting_structure": "a calculated one from the Alexandria database"}, "values": {"r²SCAN_gap_without_the_coupling_eV": 0.8, "r²SCAN_gap_with_the_coupling_eV": 0.66, "valence_top_at": "Γ", "conduction_bottom_at": "Γ", "valence_split_off_energy_eV": 0.43, "valence_spin_splitting_meV": 0, "valence_spin_splitting_coefficient_α_eV_Å": 0, "conduction_spin_splitting_meV": 0, "conduction_spin_splitting_coefficient_α_eV_Å": 0}, "ground_state": {"method": "r²SCAN", "program": "dft", "energy_above_hull_meV_per_atom": 15, "magnetic_order": "none"}, "notes_on_the_results": {"notes": ["Without the coupling, the valence edge at Γ has three levels within 247 meV. With it, the second pair of levels there lies 137 meV lower than the first, and the third 555 meV lower. That fits one threefold level which the crystal field has split, with a split-off energy of 434 meV, though the levels' orbitals weren't examined.", "Without the coupling, the conduction edge at Γ has three levels within 16 meV. With it, the second pair of levels there lies 12 meV higher than the first, and the third 30 meV higher. The closest fit to one threefold level has a split-off energy of 22 meV, with the reverse of the coupling's sign in p orbitals. That doesn't count as a value, since unrelated levels can fit so small an energy by chance.", "The remaining notes are on the crystal's structure and ground state.", "At its size, the gap in r²SCAN is typically 20 to 40% too narrow, by our tests, and can be under half the real one."]}, "run_times": {"this_property": ["r²SCAN+SOC single point with band energies (15 atoms, 4×4×4 k-mesh, with a search for the band edges over many further k-points): 16 s on 16 vCPUs (Intel Xeon)."]}}